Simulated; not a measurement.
{"formula": "NaBO2", "space_group": "R-3c", "property": "relaxed structure and ground state", "method": {"name": "r²SCAN0", "program": "dft", "in_general": "The crystal is relaxed with density functional theory in a plane-wave PAW code, using r²SCAN0, a hybrid of r²SCAN with a quarter of exact exchange, with spin. DFT starts from a learned potential's guess (PET-MAD or PET-OMat) where that lies near the starting structure, and from the starting structure too where the guess goes far. A few collinear magnetic orders are tried wherever a moment survives, and the relaxation keeps the starting symmetry unless such an order lowers it. All this is at 0 K, for perfectly ordered crystals, without zero-point energy, spin–orbit coupling, a Hubbard U or long-range dispersion forces. Here r²SCAN relaxes each crystal first and searches its magnetic orders. r²SCAN0 then relaxes it again on a coarser k-mesh, and its energy is corrected to the usual mesh by the change that r²SCAN shows between the two. In HSE06, where we tested it, that leaves an error of about 2 meV per atom in an insulator, and up to 20 in a metal. Where both functionals give a crystal no moments and a gap of over 0.15 eV, and r²SCAN shows that the coarser mesh displaces its structure, that is corrected in the same way."}, "structure": {"cell": {"a": 11.805, "c": 6.314}, "sites": [["Na", "18e", 0.4374, 0, 0.25], ["B", "18e", 0.1212, 0, 0.25], ["O", "18e", 0.2312, 0, 0.25], ["O", "18e", 0.8837, 0, 0.25]], "relaxed_in": "r²SCAN0", "starting_structure": "a calculated one from the Materials Project", "before_relaxation": {"space_group": "R-3c", "cell": {"a": 11.839, "c": 6.311}, "sites": [["Na", "18e", 0.4368, 0, 0.25], ["B", "18e", 0.1218, 0, 0.25], ["O", "18e", 0.2323, 0, 0.25], ["O", "18e", 0.8832, 0, 0.25]]}}, "values": {"volume_Å3_per_atom": 10.58, "density_g_per_cm3": 2.58, "formation_energy_eV_per_atom": -2.467, "band_gap_eV": 7.2, "least_direct_gap_eV": 7.2, "magnetic_order": "none"}, "notes_on_the_results": {"notes": ["Relaxed NaBO₂: space group R-3c, 24 atoms in the primitive cell, 10.58 Å³ per atom, 2.58 g/cm³", "Neighbours: Na has 7 O (3 at 2.43, 2 at 2.46 and 2 at 2.57 Å). B has 3 O (1 at 1.30 and 2 at 1.40 Å). O1 has 1 B at 1.30 Å and 5 Na (3 at 2.43 and 2 at 2.57 Å). O2 has 2 B at 1.40 Å (124° apart) and 2 Na at 2.46 Å. The shortest Na–B distance is 2.82 Å and Na–Na 2.99 Å.", "Formation energy: −2.467 eV per atom, from bcc Na (space group Im-3m), α-rhombohedral B (space group R-3m) and O₂ molecules.", "Magnetism: no moments.", "r²SCAN had relaxed the crystal to 10.74 Å³ per atom.", "Band gap (r²SCAN0): 7.20 eV, direct, at Γ. On this structure r²SCAN's gap is 4.98 eV, and direct."]}, "run_times": {"this_calculation": ["The learned potential PET-MAD, first guess at the structure, which DFT may not use (24 atoms): 12 s on 4 vCPUs (Intel Xeon).", "r²SCAN single point, 4 runs (24 atoms): from 5 s (3×3×3 k-mesh) to 33 s (175 k-points) on 4 vCPUs, summing to 64 s.", "r²SCAN relaxation (24 atoms, 54 k-points, 5 steps): 8 s on 4 vCPUs (AMD EPYC 9R45).", "r²SCAN0 relaxation (24 atoms, 3×3×3 k-mesh, 7 steps): 40 s on 16 vCPUs (AMD EPYC).", "r²SCAN single point with band energies (24 atoms, 54 k-points, bands at 48 k-points): 4 s on 16 vCPUs (AMD EPYC).", "r²SCAN single point with band energies (24 atoms, 54 k-points, bands at 3 k-points): 7 s on 4 vCPUs (AMD EPYC).", "r²SCAN0 single point (24 atoms, 3×3×3 k-mesh): 8 s on 16 vCPUs (AMD EPYC).", "Together these used 20 vCPU-minutes."]}}